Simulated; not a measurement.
{"formula": "Hf2Zn2Al", "space_group": "P4/mbm", "property": "orbital make-up of the electronic states", "method": {"name": "r²SCAN, with Löwdin's projections of the states", "program": "our DFT code", "known_error": "In our tests on 61 crystals, our DFT code and VASP agreed within 0.05 eV on a centre and 1 point on a share nine times in ten, but another choice of orbitals often changes a share by 10 to 60% of itself, and typically moves a centre by 0.1 eV, or by 0.3 for an early metal's d and 0.7 for a metal's p."}, "notes": ["Our DFT code projects the states on free atoms' orbitals, made orthogonal by Löwdin's method, and our own script averages over energy, so counts and shares are approximate.", "A shell's centre is the mean energy of the middle 80% of its filled states, over all its element's atoms, and its marks are the means around their 10% and 90% points. Its count includes its share of the bonds, so a formally empty shell has one too.", "In our tests against measurement (in arXiv:1505.05245 and arXiv:2007.11150), r²SCAN put the d states of Zn and Cd 1.6 to 3.2 eV too high.", "Energies are from the Fermi level, and states are counted down to −17 eV. A shell may have gaps between its marks, so its centre is a mean and needn't be a level. Weight in a distant band can pull a mark far out, and the centre too.", "Densities of states are of both spins, and are converged to about 5%, except beside narrow peaks and in dips. Those at the Fermi level are averaged over about 0.1 eV, so beside a steep edge they take in its tail.", "The rest of the states lies in shells that aren't named, such as most elements' outer s, or in no orbital, as between the atoms. Most metals' empty p shells aren't projected on, so their neighbours' counts and shares take in part of that weight.", "These states are calculated without spin–orbit coupling, which would split Hf 5d."], "structure": {"cell": {"a": 6.497, "c": 4.144}, "sites": [["Hf", "4g", 0.1694, 0.6694, 0], ["Zn", "4h", 0.3682, 0.8682, 0.5], ["Al", "2b", 0, 0, 0.5]], "relaxed_in": "r²SCAN", "starting_structure": "a calculated one from the Alexandria database"}, "values": {"filled_shells": {"Hf 5d": {"electrons_per_atom": 3.3, "centre_eV": -2.16, "lower_mark_eV": -6.0, "upper_mark_eV": -0.5}, "Zn 3d": {"electrons_per_atom": 9.9, "centre_eV": -7.73, "lower_mark_eV": -8.1, "upper_mark_eV": -7.4}, "Al 3p": {"electrons_per_atom": 3.0, "centre_eV": -3.12, "lower_mark_eV": -7.0, "upper_mark_eV": -1.0}}, "states_at_the_fermi_level_per_eV_per_atom": 0.46, "mean_states_per_eV_per_atom_in_ranges_from_the_fermi_level": {"−1.5 to 0 eV": 0.59, "−0.3 to 0 eV": 0.41, "0 to 0.3 eV": 0.58, "0 to 1.5 eV": 0.59}, "shares_at_the_fermi_level_percent": {"Hf 5d": 73, "Al 3p": 7, "Zn 3d": 2, "the rest": 18}, "states_at_the_fermi_level_per_eV_per_atom_of_its_element": {"Hf 5d": 0.83, "Zn 3d": 0.018, "Al 3p": 0.17}}, "ground_state": {"method": "r²SCAN", "program": "our DFT code", "energy_above_hull_meV_per_atom": 33, "magnetic_order": "none"}, "notes_on_the_results": {"notes": ["Within 1.5 eV of the Fermi level the density of states, per eV and atom and averaged over about 0.1 eV, is highest (1.27) at −1.35 eV. It stays above half of that from −1.83 to −1.07 eV, which reaches beyond those 1.5 eV. Within 1.5 eV of the Fermi level it is lowest (0.26) at −0.50 eV."]}, "run_times": {"this_property": ["Our DFT code, r²SCAN single point with density of states (10 atoms, 324 k-points, 1,600-point k-mesh for the density of states): 45 s on 16 vCPUs (Intel Xeon)."]}}